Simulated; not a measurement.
{"formula": "Ho6Ni2Ga", "space_group": "Immm", "property": "orbital make-up of the electronic states", "method": {"name": "r²SCAN, with Löwdin's projections of the states", "program": "our DFT code", "known_error": "In our tests on 61 crystals, our DFT code and VASP agreed within 0.05 eV on a centre and 1 point on a share nine times in ten, but another choice of orbitals often changes a share by 10 to 60% of itself, and typically moves a centre by 0.1 eV, or by 0.3 for an early metal's d and 0.7 for a metal's p."}, "notes": ["Our DFT code projects the states on free atoms' orbitals, made orthogonal by Löwdin's method, and our own script averages over energy, so counts and shares are approximate.", "A shell's centre is the mean energy of the middle 80% of its filled states, over all its element's atoms, and its marks are the means around their 10% and 90% points. Its count includes its share of the bonds, so a formally empty shell has one too.", "Energies are from the Fermi level, and states are counted down to −12 eV, or −17 for Ho 5d, Ga 4s and Ga 4p. A shell may have gaps between its marks, so its centre is a mean and needn't be a level. Weight in a distant band can pull a mark far out, and the centre too.", "Densities of states are of both spins, and are converged to about 5%, except beside narrow peaks and in dips. Those at the Fermi level are averaged over about 0.1 eV, so beside a steep edge they take in its tail.", "The rest of the states lies in shells that aren't named, such as most elements' outer s, or in no orbital, as between the atoms. Most metals' empty p shells aren't projected on, so their neighbours' counts and shares take in part of that weight.", "The d shell of Ho is wide enough to take in part of the neighbours' states, so its weight in the filled states and at the Fermi level can be too high.", "The remaining notes are on the crystal's structure and ground state.", "Ho is calculated as trivalent, with its 4f electrons held in the core, so their moment and levels are left out. Its PAW file is pslibrary's, regenerated with an added f projector that was set by agreement with VASP."], "structure": {"cell": {"a": 9.179, "b": 9.516, "c": 9.795}, "sites": [["Ho", "8l", 0, 0.3035, 0.2345], ["Ho", "8m", 0.1935, 0, 0.1726], ["Ho", "8n", 0.2851, 0.3206, 0], ["Ni", "4g", 0, 0.1504, 0], ["Ni", "4i", 0, 0, 0.3778], ["Ga", "2b", 0, 0.5, 0.5], ["Ga", "2d", 0.5, 0, 0.5]], "relaxed_in": "r²SCAN", "starting_structure": "a calculated one from the Materials Project"}, "values": {"filled_shells": {"Ho 5d": {"electrons_per_atom": 2.1, "centre_eV": -1.65, "lower_mark_eV": -3.6, "upper_mark_eV": -0.3}, "Ni 3d": {"electrons_per_atom": 8.8, "centre_eV": -2.16, "lower_mark_eV": -2.8, "upper_mark_eV": -1.3}, "Ga 4s": {"electrons_per_atom": 1.2, "centre_eV": -6.31, "lower_mark_eV": -7.0, "upper_mark_eV": -3.6}, "Ga 4p": {"electrons_per_atom": 2.5, "centre_eV": -1.84, "lower_mark_eV": -3.6, "upper_mark_eV": -0.6}}, "states_at_the_fermi_level_per_eV_per_atom": 0.8, "mean_states_per_eV_per_atom_in_ranges_from_the_fermi_level": {"−1.5 to 0 eV": 0.79, "−0.3 to 0 eV": 0.77, "0 to 0.3 eV": 0.76, "0 to 1.5 eV": 1.05}, "shares_at_the_fermi_level_percent": {"Ho 5d": 70, "Ni 3d": 10, "Ga 4p": 4, "the rest": 15}, "states_at_the_fermi_level_per_eV_per_atom_of_its_element": {"Ho 5d": 0.84, "Ni 3d": 0.36, "Ga 4s": 0.036, "Ga 4p": 0.3}}, "ground_state": {"method": "r²SCAN", "program": "our DFT code", "energy_above_hull_meV_per_atom": 2, "magnetic_order_without_4f_moments": "none"}, "notes_on_the_results": {"notes": ["Within 1.5 eV of the Fermi level the density of states, per eV and atom and averaged over about 0.1 eV, is highest (1.48) at +1.25 eV. Within 1.5 eV of the Fermi level it is lowest (0.60) at −1.40 eV."]}, "run_times": {"this_property": ["Our DFT code, r²SCAN single point with density of states (18 atoms, 6×6×6 k-mesh, 10×10×10 k-mesh for the density of states): 1.7 min on 16 vCPUs (AMD EPYC)."]}}